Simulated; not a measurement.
{"formula": "In4GaBi2", "space_group": "Cmmm", "property": "relaxed structure and formation energy", "method": {"name": "r²SCAN+rVV10", "program": "our DFT code"}, "notes": ["The values with spin–orbit coupling rest on a further run, with no atom moved. All the others leave it out. In our tests on six compounds, our DFT code and VASP differed by 0.01 eV per atom on average in the coupling's effect on the formation energy.", "The hull is built from a list of measured and predicted phases of these elements, in the same method. Most of those were relaxed by a learned potential and then loosely by DFT, which in a few left the potential's cell as it was.", "Without spin–orbit coupling, which lowers free atoms of Tl, Pb, Bi and Po, the cohesive energy is too high.", "The states at the Fermi level are averaged over about 0.1 eV.", "A label such as In1 counts that element's sites, in the structure's order.", "The formation energy is relative to fcc In, α-Ga and rhombohedral Bi.", "Our list of phases has no other structure of this formula, so none was compared."], "structure": {"cell": {"a": 8.967, "b": 9.955, "c": 4.334}, "sites": [["In", "4e", 0.25, 0.25, 0], ["In", "4j", 0, 0.2397, 0.5], ["Ga", "2a", 0, 0, 0], ["Bi", "4h", 0.2729, 0, 0.5]], "relaxed_in": "r²SCAN+rVV10", "before_relaxation": {"source": "a calculated one from the Alexandria database", "space_group": "Cmmm", "cell": {"a": 9.094, "b": 9.26, "c": 4.962}, "sites": [["In", "4e", 0.25, 0.25, 0], ["In", "4j", 0, 0.2397, 0.5], ["Ga", "2a", 0, 0, 0], ["Bi", "4h", 0.2629, 0, 0.5]]}}, "values": {"formation_energy_eV_per_atom": 0.095, "energy_above_hull_meV_per_atom": 118, "cohesive_energy_eV_per_atom": 2.58, "band_gap_eV": 0.0, "states_at_fermi_level_per_eV_per_atom": 0.44, "unenhanced_sommerfeld_coefficient_mJ_per_K2_per_mol_of_atoms": 1.03, "density_g_per_cm3": 8.13, "volume_Å3_per_atom": 27.63, "magnetic_order": "none", "formation_energy_with_spin_orbit_eV_per_atom": 0.085, "band_gap_with_spin_orbit_eV": 0.0, "states_at_fermi_level_with_spin_orbit_per_eV_per_atom": 0.45, "dimensions_of_bonding": 3, "is_polar": false, "nearest_neighbours_Å": {"In–In": 3.12, "In–Ga": 3.22, "Ga–Bi": 3.27}, "neighbours": {"In1": "4 In at 3.12 Å, 4 Bi at 3.31 Å and 2 Ga at 3.35 Å", "In2": "4 In at 3.12 Å, 2 Ga at 3.22 Å and 4 Bi (2 at 3.30 and 2 at 3.42 Å)", "Ga": "8 In (4 at 3.22 and 4 at 3.35 Å) and 4 Bi at 3.27 Å [cuboctahedron]", "Bi": "2 Ga at 3.27 Å and 8 In (2 at 3.30, 4 at 3.31 and 2 at 3.42 Å)"}, "lowest_mixture_of_other_formulas": [{"formula": "InBi", "space_group": "F-43m", "share_of_atoms": 0.571, "formation_energy_eV_per_atom": -0.04, "structure_is_from": "the Materials Project"}, {"formula": "In", "share_of_atoms": 0.286}, {"formula": "Ga", "share_of_atoms": 0.143}], "energy_above_that_mixture_meV_per_atom": 118}, "notes_on_the_results": {"notes": ["DFT reaches this structure both by itself and after a learned potential has taken the relaxation's first steps. No distortion of lower symmetry was looked for, except any that an order of spins or orbitals brings, so the crystal may be unstable against one.", "The InBi in the mixture lies 13 meV per atom below a measured form, which is in space group P4/nmm (COD 9008957).", "No lower state came from starting with parallel or opposed spins."], "on_the_method": {"known_error": "On compounds with a large volume per atom in our tests, it missed measured formation enthalpies by 0.06 eV per atom and volumes by 1.7% on average. Its competing phases and elements may have used any of our builds. Put on one zero, their energies agreed within 0.13 meV per atom in nine of ten, but about one magnetic run in fifty ended in another state."}}, "run_times": {"relaxation_and_ground_state": ["The learned potential PET-MAD, first guess at the structure, which DFT may not use (7 atoms): 13 s on 4 vCPUs (Intel Xeon).", "Our DFT code, r²SCAN+rVV10 single point, 13 runs (7 atoms): from 5 s (48 k-points, spin-polarised) to 11 s (168 k-points, spin-polarised, light settings) on 4 vCPUs (AMD EPYC), summing to 91 s.", "Our DFT code, r²SCAN+rVV10 single point, 8 runs (14 atoms, spin-polarised, light settings): from 6 s (96 k-points) to 8 s (84 k-points) on 16 vCPUs (AMD EPYC), summing to 56 s.", "Our DFT code, r²SCAN+rVV10 relaxation, 4 runs (7 atoms): from 12 s (180 k-points, 10 steps) to 25 s (192 k-points, 19 steps) on 16 vCPUs (AMD EPYC), summing to 75 s.", "Our DFT code, r²SCAN+rVV10 relaxation, 2 runs (7 atoms, 72 k-points): 5 s (2 steps) and 14 s (13 steps) on 4 vCPUs (AMD EPYC).", "Our DFT code, r²SCAN+rVV10 single point with band energies (7 atoms, 252 k-points, bands at 202 k-points): 9 s on 16 vCPUs (Intel Xeon).", "Our DFT code, r²SCAN+rVV10 single point with density of states (7 atoms, 147 k-points, 1,176-point k-mesh for the density of states): 7 s on 16 vCPUs (AMD EPYC).", "Our DFT code, r²SCAN+rVV10+SOC single point with density of states (7 atoms, 147 k-points, 1,176-point k-mesh for the density of states): 25 s on 16 vCPUs (AMD EPYC).", "Together these used 54 vCPU-minutes."]}}